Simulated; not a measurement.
{"formula": "ZnAl2Te2Se2", "space_group": "C2", "property": "lattice thermal conductivity", "of": {"temperature_K": 600}, "method": {"name": "the phonons' Boltzmann equation with three-phonon, four-phonon and isotope scattering, and wave-like tunnelling between branches, on forces from r²SCAN+rVV10", "program": "The DFT code, phono3py 4.13 and FourPhonon 1.3, with our own scripts for the force constants", "known_error": "In our test of r²SCAN near 300 K on 44 crystals that are bonded in three dimensions, it lay typically 13% above single crystals' measured values and 50% above polycrystals', and one in ten was off by a factor of 2."}, "notes": ["Te and Se are ordered here on sites with like surroundings, over which a real sample may mix them at random. The conductivity is the ordered model's. Scattering by disorder is left out, so the disordered alloy's may be several times lower, above all where it mixes unlike masses.", "The conductivity is a mean over directions, for the perfect lattice as it is at 0 K, whether or not that survives to this temperature.", "The force constants were fitted to the forces in 206 randomly displaced supercells, with Born charges found by perturbation theory with r²SCAN.", "The strongest bonds set the cubic forces' share, which says little of a loosely held atom.", "The carriers' medians are weighted by the heat that each mode carries, and that of the free path needn't be the product of the other two. These medians follow whichever modes still carry the heat, so more scattering can raise them.", "Branches are counted from the lowest at each wavevector.", "The phonons' mesh has 1,638 wavevectors, and a listed mode's share of the heat is that of all its equivalent wavevectors together. The modes nearest Γ also stand for the longer waves that the mesh misses, so their shares, and those of the lowest frequencies, depend on the mesh.", "Tunnelling between branches is in the conductivity, and is left out of the shares of the heat and of the medians.", "Wavevectors q are in the reciprocal axes of the conventional cell.", "The values leave out spin–orbit coupling.", "The remaining notes are on the crystal's structure and ground state.", "The gap in r²SCAN+rVV10 is typically 20 to 30% too narrow, by our tests.", "With spin–orbit coupling a gap in r²SCAN+rVV10 is usually too narrow, so it needn't be nearer the real one than the gap without."], "structure": {"cell": {"a": 8.093, "b": 11.251, "c": 5.802, "beta": 133.95}, "sites": [["Zn", "2a", 0, 0, 0], ["Al", "2a", 0, 0.4973, 0], ["Al", "2b", 0, 0.2659, 0.5], ["Te", "4c", 0.229, 0.6386, 0.4951], ["Se", "4c", 0.2446, 0.3739, -0.0015]], "relaxed_in": "r²SCAN+rVV10", "starting_structure": "a calculated one from the Open Quantum Materials Database"}, "values": {"conductivity_W_per_m_K": 3.3, "conductivity_by_axis_W_per_m_K": {"a": 3.5, "b": 3.3, "c": 3.3}, "principal_conductivities_W_per_m_K": [3.1, 3.3, 3.5], "isotopically_pure_conductivity_W_per_m_K": 3.4, "conductivity_in_100_nm_grains_W_per_m_K": 2.2, "conductivity_by_axis_within_one_100_nm_grain_W_per_m_K": {"a": 2.4, "b": 2.1, "c": 2.2}, "frequency_below_which_heat_is_carried_in_100_nm_grains_cm-1": {"50%": 45, "90%": 90}, "percent_of_heat_by_the_lowest_three_branches_in_100_nm_grains": 78, "lattice_thermal_diffusivity_mm2_per_s": 2.2, "isochoric_heat_capacity_MJ_per_m3_K": 1.49, "heat_carriers": {"median_free_path_nm": 45, "median_speed_km_per_s": 2.1, "median_lifetime_ps": 19, "percent_of_heat_capacity_that_carries_half_the_heat": 1.2}, "frequency_below_which_heat_is_carried_cm-1": {"50%": 39, "90%": 78}, "percent_of_heat_by_frequency_cm-1": {"0 to 20": 16, "20 to 40": 37, "40 to 60": 29, "60 to 80": 8, "80 to 100": 4, "100 to 120": 2, "over 120": 3}, "percent_of_heat_by_branch": {"1": 33, "2": 30, "3": 23, "4": 2, "5": 2, "6": 2, "7 to 21": 8}, "modes_that_carry_the_most_heat": [{"branch": 3, "at": "q = (0, 1/7, 0)", "equivalent_wavevectors": 2, "frequency_cm-1": 15, "speed_km_per_s": 3.6, "lifetime_ps": 100, "percent_of_heat": 1.6}, {"branch": 1, "at": "q = (1/9, 0, −1/13)", "equivalent_wavevectors": 2, "frequency_cm-1": 10, "speed_km_per_s": 2.2, "lifetime_ps": 210, "percent_of_heat": 1.5}, {"branch": 3, "at": "q = (1/9, 1/7, −1/13)", "equivalent_wavevectors": 4, "frequency_cm-1": 28, "speed_km_per_s": 4.3, "lifetime_ps": 28, "percent_of_heat": 1.3}, {"branch": 3, "at": "q = (1/9, 0, −1/13)", "equivalent_wavevectors": 2, "frequency_cm-1": 21, "speed_km_per_s": 4.3, "lifetime_ps": 48, "percent_of_heat": 1.3}, {"branch": 1, "at": "q = (0, 1/7, 0)", "equivalent_wavevectors": 2, "frequency_cm-1": 11, "speed_km_per_s": 2.6, "lifetime_ps": 140, "percent_of_heat": 1.2}, {"branch": 3, "at": "q = (0, 0, 1/13)", "equivalent_wavevectors": 2, "frequency_cm-1": 23, "speed_km_per_s": 3.5, "lifetime_ps": 54, "percent_of_heat": 1.2}, {"branch": 2, "at": "q = (1/9, 1/7, −1/13)", "equivalent_wavevectors": 4, "frequency_cm-1": 16, "speed_km_per_s": 2.8, "lifetime_ps": 60, "percent_of_heat": 1.1}, {"branch": 2, "at": "q = (0, 1/7, 0)", "equivalent_wavevectors": 2, "frequency_cm-1": 12, "speed_km_per_s": 2.7, "lifetime_ps": 120, "percent_of_heat": 1.1}], "heat_capacity_weighted_anharmonic_linewidth_percent_of_frequency": 1.9, "cubic_forces_at_classical_thermal_displacements_percent_of_harmonic": 26, "four_phonon_percent_of_heat_carrying_phonons_scattering": 15, "tunnelling_percent_of_conductivity": 3}, "ground_state": {"method": "r²SCAN+rVV10", "program": "dft", "energy_above_hull_meV_per_atom": 21, "magnetic_order": "none"}, "notes_on_the_results": {"notes": ["The direction of the lowest principal value lies 7° from the normal to a and b.", "The conductivity would be 19% higher without four-phonon scattering, and 1% lower in the relaxation-time approximation.", "Our own correction for the longest sound waves, which phono3py's mesh samples poorly, gives 9% of the conductivity.", "The grains' walls are taken to scatter every phonon. The conductivity in grains includes 0.09 W/(m K) of tunnelling, which was calculated again with the walls' scattering added to the modes' widths. The values by axis within one grain include tunnelling.", "By the fitted force constants, the lowest optical mode at Γ is 67 cm⁻¹, with 53% of its kinetic energy on Te, 23% on Zn and 20% on Se; and the lowest mode of the waves that double the cell, at q = (0, 0, 1/2), is 42 cm⁻¹, with 62% of its kinetic energy on Te, 14% on Se and 14% on Zn. A mode can be low because its atoms are heavy, so these shares needn't show which atom is held most loosely.", "A separate calculation of its harmonic spectrum, by frozen waves, found no imaginary mode at its own wavevectors."]}, "run_times": {"this_property": ["Drawing of randomly displaced supercells: 1 s on 4 vCPUs (AMD EPYC).", "r²SCAN+rVV10 single point, 154 runs: from 5 s (21 atoms, 18 k-points) to 24 s (28 atoms, 12 k-points) on 16 vCPUs, summing to 27 min.", "r²SCAN+rVV10 single point, 56 runs: from 9 s (21 atoms, 9 k-points) to 31 s (21 atoms, 12 k-points) on 4 vCPUs, summing to 16 min.", "r²SCAN DFPT permittivity and Born charges with their ground state (7 atoms, 75 k-points, 288-point k-mesh for the density and further k-points of its own for the field's response): 51 s on 16 vCPUs (AMD EPYC).", "phono3py and FourPhonon, phonon Boltzmann transport with three-phonon scattering and randomly sampled four-phonon processes, after a fit of force constants to given forces (7 atoms, 1,638 three-phonon q-points): 6.5 min on 16 vCPUs (AMD EPYC).", "Together these used 10 vCPU-hours."]}}